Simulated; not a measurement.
{"material": "amorphous B₅₅Si₃₉O₆ at 2.184 g/cm³", "family": "covalent amorphous films", "design": {"base": "B", "second": "O", "second_percent": 6, "third": "Si", "third_percent": 39, "fourth": null, "fourth_percent": 0, "packing": 91}, "nominal_atomic_percent": {"B": 55.0, "O": 6.0, "Si": 39.0}, "method": "One cell of this glass, which learned potentials quenched from the melt and DFT then relaxed. One cell's values scatter about the glass's. Springs hindered gas molecules from forming while it was hot, and where there is Si they also hinder any O from bonding to C or H. The density is an input. So fast a quench leaves far more dangling bonds than a real film has, and the composition may really crystallise or unmix. VASP then calculated the cells in r²SCAN+rVV10 at one k-point, without spin. A cell counts as relaxed if no force is over 0.15 eV/Å. A learned potential proposes how the ions follow a strain or a field, and directions in which it slides are pinned. That can leave one cell's modulus a fifth too high. The moduli are Voigt's averages, an upper bound. Neighbours are counted within 0.4 Å of the sum of their covalent radii but not across four-membered rings, and their means are over the atoms other than hydrogen. The mean bond length averages each kind of bond's median, and leaves out bonds to hydrogen. The formation energy is from the elements' crystals and molecules, whose runs had their own cutoff and k-meshes, with no correction. The electrons' responses are plain r²SCAN's. The spectrum is of independent electrons on a finer mesh, with the empty bands raised by HSE06's shift. The index is at 633 nm, from ε∞ in a finite field, with that spectrum's dispersion. A defect's absorption can pull a cell's index below √ε∞.", "check_against_measurements": {"summary": "Against measurements on deposited films, at their measured densities, this method's mean error, and its root-mean-square error in a change, were: Young's modulus 15% high and 31% (9 cases, and 4 with no value); index 31% high and 76% (10 cases, and 7 with no value); dielectric constant κ 4% low and 23% (13 cases, and 1 with no value). Over amorphous materials of all sorts, they were 1% high and 2% for 50 bond lengths, and 1% high and 13% for 53 coordination numbers. The index did no better than predicting no change. No formation energy or thermal conductivity was compared.", "properties": {"Young's modulus": {"bar": "missed, with an error in a change of 31%, against a bar of 22% and 143% for predicting no change", "least_change_taken_as_resolved": "37%"}, "dielectric constant κ": {"bar": "missed, with an error in a change of 23%, against a bar of 15% and 40% for predicting no change", "least_change_taken_as_resolved": "27%"}, "mean bond length": {"bar": "missed, with an error in a change of 2.7% among films, against a bar of 2% and 22% for predicting no change", "least_change_taken_as_resolved": "4%"}, "mean coordination number": {"bar": "missed, with an error in a change of 13% (15% among films), against a bar of 10% and 69% for predicting no change", "least_change_taken_as_resolved": "17%"}}, "failed": {"refractive index": "an error in a change of 76%, against a bar of 3.5% and 18% for predicting no change"}}, "atoms_in_the_cell": {"B": 54, "O": 6, "Si": 38}, "density_g_per_cm3": 2.184, "youngs_modulus_gpa": 147.555, "mean_coordination": 4.551, "mean_bond_length_angstrom": 1.975, "formation_energy_ev_per_atom": 0.074, "pressure_gpa": -5.91, "bulk_modulus_gpa": 79.171, "shear_modulus_gpa": 62.03, "hse06_gap_between_levels_at_gamma_ev": 0.496, "failures": ["It gave no response to a field. Its ε∞ was very uneven or far too large, as a level in the gap can make it, and is left out."], "structure_from_the_learned_potential": {"cubic_cell_side_angstrom": 10.992, "positions_angstrom": {"B": [[3.536, 2.092, 8.74], [0.967, 1.171, 3.408], [1.501, 7.096, 7.738], [10.506, 0.205, 3.678], [5.715, 4.31, 7.806], [5.277, 5.416, 9.21], [0.114, 5.983, 7.823], [2.084, 3.41, 1.028], [1.271, 9.282, 0.789], [9.227, 0.723, 4.486], [3.139, 4.729, 0.782], [4.354, 6.681, 8.58], [1.091, 2.456, 4.68], [10.82, 7.744, 7.678], [1.126, 10.853, 6.058], [6.255, 2.732, 7.555], [2.253, 6.936, 6.111], [9.866, 6.501, 6.654], [0.079, 8.055, 0.17], [2.6, 3.64, 10.358], [10.118, 2.304, 0.836], [1.907, 7.796, 10.975], [2.812, 2.599, 7.297], [0.117, 1.22, 10.816], [0.395, 1.308, 9.092], [8.105, 3.84, 5.531], [4.87, 1.732, 7.81], [1.284, 5.761, 5.2], [1.996, 0.864, 4.836], [6.402, 3.773, 6.149], [4.237, 5.129, 7.844], [10.515, 8.022, 5.884], [1.16, 8.3, 6.524], [1.047, 7.503, 4.917], [10.394, 2.007, 3.896], [1.782, 1.428, 8.087], [1.05, 10.555, 4.21], [1.396, 10.873, 0.049], [10.921, 10.776, 9.858], [10.608, 6.421, 5.008], [2.292, 6.224, 1.044], [0.775, 5.873, 1.796], [0.723, 6.437, 0.174], [1.584, 5.468, 6.935], [1.683, 0.149, 9.34], [10.189, 10.416, 5.272], [10.962, 5.165, 6.229], [2.04, 4.766, 2.142], [1.796, 1.703, 6.275], [10.668, 7.077, 1.803], [10.876, 8.753, 1.777], [9.847, 2.896, 2.511], [2.645, 4.352, 7.753], [7.338, 2.369, 6.279]], "O": [[1.718, 9.681, 6.719], [1.942, 4.316, 9.283], [10.711, 0.101, 6.512], [3.47, 2.63, 9.968], [9.754, 9.117, 5.374], [3.743, 4.252, 4.478]], "Si": [[9.417, 6.338, 3.311], [0.19, 3.989, 1.497], [10.174, 3.264, 5.839], [2.095, 4.283, 4.132], [5.032, 4.772, 0.152], [7.984, 4.903, 10.895], [1.33, 8.76, 3.294], [9.726, 3.502, 10.194], [6.387, 2.598, 2.765], [5.03, 3.257, 4.702], [6.483, 9.751, 10.843], [7.306, 9.393, 2.162], [1.515, 1.522, 1.398], [3.017, 8.214, 1.737], [2.813, 7.79, 9.149], [6.793, 9.559, 6.786], [7.241, 7.332, 3.331], [4.768, 9.91, 1.502], [7.671, 8.604, 9.025], [9.267, 0.519, 0.361], [6.758, 5.495, 1.857], [10.158, 8.831, 9.42], [4.786, 10.784, 7.271], [9.544, 10.155, 2.184], [7.222, 0.982, 10.328], [8.108, 2.055, 8.409], [7.45, 0.53, 5.368], [6.407, 7.391, 5.641], [10.254, 1.567, 7.491], [2.771, 9.927, 8.151], [6.462, 2.966, 0.431], [7.153, 6.156, 8.941], [8.334, 4.003, 3.398], [3.882, 1.353, 5.648], [6.228, 0.223, 3.219], [4.249, 6.75, 6.533], [0.392, 5.125, 9.599], [7.899, 5.744, 6.628]]}}, "structure_relaxed_by_dft": {"cubic_cell_side_angstrom": 10.992, "positions_angstrom": {"B": [[3.497, 2.327, 8.644], [1.029, 1.106, 3.432], [1.59, 7.077, 7.699], [10.546, 0.164, 3.763], [5.762, 4.306, 7.896], [5.159, 5.38, 9.274], [0.202, 5.976, 7.763], [2.089, 3.215, 1.192], [1.286, 9.141, 0.673], [9.35, 0.756, 4.655], [2.926, 4.631, 0.846], [4.517, 6.748, 8.539], [1.182, 2.424, 4.657], [10.898, 7.72, 7.642], [1.2, 10.872, 6.119], [6.332, 2.745, 7.664], [2.317, 6.945, 6.068], [9.934, 6.5, 6.652], [0.02, 8.048, 0.098], [2.468, 3.682, 10.38], [10.696, 2.398, 10.76], [1.794, 7.603, 10.941], [2.645, 2.679, 7.233], [10.976, 0.781, 10.959], [0.35, 1.309, 9.224], [8.052, 3.928, 5.623], [4.95, 1.75, 7.904], [1.33, 5.754, 5.165], [2.101, 0.818, 4.8], [6.352, 3.699, 6.221], [4.326, 5.158, 7.764], [10.578, 8.008, 5.875], [1.229, 8.3, 6.512], [1.089, 7.506, 4.893], [10.411, 1.984, 3.96], [1.801, 1.468, 8.072], [1.07, 10.516, 4.252], [1.467, 10.748, 0.034], [0.136, 10.629, 9.725], [10.664, 6.43, 4.996], [2.028, 6.113, 1.068], [0.381, 5.579, 1.62], [0.493, 6.363, 0.112], [1.662, 5.472, 6.867], [1.725, 0.202, 9.284], [10.26, 10.353, 5.291], [0.016, 5.145, 6.196], [1.8, 4.586, 2.184], [1.786, 1.655, 6.281], [10.596, 7.071, 1.604], [10.827, 8.733, 1.741], [9.653, 2.768, 2.607], [2.885, 4.356, 7.371], [7.487, 2.438, 6.431]], "O": [[1.798, 9.674, 6.754], [1.609, 4.208, 9.473], [10.751, 0.017, 6.586], [3.436, 2.788, 9.918], [9.776, 9.071, 5.392], [3.712, 4.22, 4.539]], "Si": [[9.492, 6.324, 3.318], [0.007, 3.65, 1.457], [10.223, 3.22, 5.858], [2.072, 4.235, 4.131], [4.862, 4.765, 0.268], [7.782, 4.88, 10.894], [1.315, 8.725, 3.296], [9.46, 3.64, 9.802], [6.354, 2.76, 2.847], [4.968, 3.204, 4.77], [6.446, 9.888, 10.946], [7.261, 9.655, 2.267], [1.746, 1.249, 1.459], [2.927, 8.068, 1.686], [2.844, 7.749, 9.169], [6.866, 9.633, 6.908], [7.312, 7.484, 3.276], [4.216, 10.046, 1.088], [7.699, 8.741, 9.128], [9.224, 1.383, 1.072], [6.724, 5.568, 1.905], [10.218, 8.821, 9.335], [4.819, 10.853, 7.196], [9.587, 10.262, 2.169], [7.346, 1.092, 10.604], [8.151, 2.047, 8.536], [7.632, 0.598, 5.591], [6.536, 7.506, 5.644], [10.281, 1.516, 7.519], [2.863, 9.932, 8.193], [6.293, 2.988, 0.501], [7.014, 6.32, 8.949], [8.363, 4.129, 3.501], [4.208, 0.896, 5.053], [6.27, 0.44, 3.607], [4.36, 6.824, 6.465], [0.202, 5.167, 9.512], [7.939, 5.862, 6.683]]}}, "run_times": ["melt and quenches on learned NEPs in LAMMPS, and an anneal on PET-MAD-S 1.6, 6 runs (98 to 102 atoms): 3,614 to 5,274 s each on 4 vCPUs (AMD EPYC).", "r²SCAN+rVV10 relaxation in VASP, 6 runs (98 to 102 atoms): 646 to 1,896 s each on 16 vCPUs (AMD EPYC, Intel Xeon).", "r²SCAN response to a field in VASP, with no result, 2 runs: 76 to 3,695 s each on 16 vCPUs (AMD EPYC, Intel Xeon).", "r²SCAN+rVV10 elastic constants in VASP, 6 runs (98 to 102 atoms): 791 to 1,743 s each on 16 vCPUs (AMD EPYC, Intel Xeon).", "HSE06 levels in VASP, 4 runs (98 to 102 atoms): 86 to 116 s each on 16 vCPUs (AMD EPYC, Intel Xeon).", "r²SCAN optical spectrum in VASP, 4 runs (98 to 102 atoms): 299 to 614 s each on 16 vCPUs (AMD EPYC, Intel Xeon).", "r²SCAN response to a field in VASP, 2 runs (98 to 102 atoms): 2,264 to 2,557 s each on 16 vCPUs (AMD EPYC).", "r²SCAN+rVV10 force constants in VASP, 2 runs (98 to 102 atoms): 806 to 948 s each on 16 vCPUs (AMD EPYC, Intel Xeon)."]}